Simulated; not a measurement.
{"formula": "Sc3SnN", "space_group": "Pm-3m", "property": "Mössbauer parameters", "of": {"nucleus": "119Sn"}, "method": {"name": "r²SCAN", "program": "dft", "known_error": "In our tests its isomer shifts missed 27 measured ones by 0.12 mm/s on average, and its splittings were typically a quarter off, and too large for tin(II)."}, "notes": ["The parameters are for atoms at rest. Velocities are for the γ ray of 23.87 keV.", "The isomer shift is against CaSnO₃ or SnO₂, from the density at the nucleus by a straight line that is fitted to the measured shifts of 27 sites. How well it ranks similar crystals hasn't been tested.", "The values leave out spin–orbit coupling."], "structure": {"cell": {"a": 4.445}, "sites": [["Sc", "3c", 0, 0.5, 0.5], ["Sn", "1a", 0, 0, 0], ["N", "1b", 0.5, 0.5, 0.5]], "relaxed_in": "r²SCAN", "starting_structure": "a calculated one, made by putting other elements into a structure from the Materials Project or the Crystallography Open Database and relaxing it with the learned potential PET-OMat"}, "values": {"sites": {"Sn": {"isomer_shift_mm_per_s": 1.57, "quadrupole_splitting_mm_per_s": 0}}}, "ground_state": {"method": "r²SCAN", "program": "dft", "energy_above_hull_meV_per_atom": 0, "magnetic_order": "none"}, "notes_on_the_results": {"notes": ["By Löwdin's projections, Sn's valence shell holds 1.38 s and 3.48 p electrons. These counts move charge from anions to cations, so they compare only between sites with like neighbours, and to about 0.03 electron. In a few test crystals an s electron was worth about +3.6 mm/s of shift, and a p electron −0.4."]}, "run_times": {"this_property": ["r²SCAN single point with electric field gradients, 2 runs (5 atoms): 9 s (2,000 k-points) and 11 s (4,394 k-points) on 4 vCPUs (AMD EPYC).", "r²SCAN single point (5 atoms, 11×11×11 k-mesh): 8 s on 4 vCPUs (AMD EPYC).", "Together these used 1.9 vCPU-minutes."]}}